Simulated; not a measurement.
{"formula": "Ba3Ge5", "space_group": "Cmcm", "property": "a calculation that gave no result", "of": {"calculation": "a search for hops corrected by DFT", "settings": {"ion": "Ge", "by": "interstitial", "directions": 3}}, "method": {"name": "a search for hops corrected by DFT, for the crystal as relaxed in r²SCAN", "program": "UPET 0.3.1, and the DFT code"}, "structure": {"cell": {"a": 10.362, "b": 8.686, "c": 10.388}, "sites": [["Ba", "4c", 0, 0.1544, 0.25], ["Ba", "8e", 0.2892, 0, 0], ["Ge", "4c", 0, 0.5716, 0.25], ["Ge", "8f", 0, 0.2045, 0.5732], ["Ge", "8g", 0.1785, 0.7843, 0.25]], "relaxed_in": "r²SCAN", "starting_structure": "a calculated one from the Materials Project"}, "ground_state": {"method": "r²SCAN", "program": "dft", "energy_above_hull_meV_per_atom": 13, "magnetic_order": "none"}, "notes_on_the_results": {"notes": ["No barrier is given for interstitial Ge in all three directions, since DFT didn't settle the saddle in 10 steps from the learned potential's structure. The search ran in the learned potential PET-MAD, in a supercell of 64 atoms that repeats every 13.5 Å, with the crystal's lattice held. The interstitial is neutral, since the crystal is a metal. As the potential relaxes it, without DFT, the interstitial can rest in several forms. Form A is a pair of Ge atoms 2.36 Å apart that share one Ge2 site. Form B, which is 0.49 eV higher, is a pair of Ge atoms 2.45 Å apart that share one Ge1 site. Form C, which is 0.66 eV higher, is a pair of Ge atoms 2.39 Å apart that share one Ge3 site. Form D, which is 0.64 eV higher, is a pair of Ge atoms 2.28 Å apart that share one Ge3 site. Energies are counted from the interstitial's lowest form, and the potential's values, with the same correction for the cell's size, are in brackets. Those values, all of the potential's other figures below and the lengths of the hops come from structures that the potential relaxed and DFT didn't. The interstitial's hops calculated in r²SCAN are one from form A to form A, in which 3 atoms move together, by 2.61, 1.19 and 1.19 Å, with its saddle at 0.75 eV (0.94); one from form A to form B, in which 4 atoms move together, by 3.15, 2.12, 1.24 and 1.00 Å, at 1.04 eV (1.04). DFT's steps broke off before they had settled the saddle at 1.04 eV, so that energy is only the last step's, and is no result. The potential's own energies, on structures that it relaxed and DFT didn't, give 1.04 eV. DFT has no energy for the saddle that limits the path, so none of its figures counts as a value. In the supercell the potential has 0.94 eV for the saddle that limits its own easiest path, and on the same structures, with no atom moved, a second potential, PET-OMat, has 0.49 eV."]}, "run_times": {"this_calculation": ["The learned potential PET-MAD, relaxations and nudged elastic bands for an interstitial's hops, then single points of the smaller cell in PET-OMat (65 atoms, at least 28 paths, minima and saddles relaxed again with 321 atoms): 2.4 h on 16 vCPUs (Intel Xeon).", "The learned potential PET-MAD, finite-difference Hessian to precondition DFT's steps, 3 runs (65 atoms): 49 to 59 s each on 4 vCPUs (AMD EPYC), summing to 2.7 min.", "r²SCAN single point, 15 runs (65 atoms, 3×3×3 k-mesh): 67 s to 2.5 min each on 16 vCPUs (AMD EPYC), summing to 26 min.", "Together these used 45 vCPU-hours."]}}